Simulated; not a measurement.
{"formula": "Sr8AsN4", "space_group": "C2/m", "property": "relaxed structure and formation energy", "method": {"name": "r²SCAN+rVV10", "program": "dft"}, "notes": ["A learned potential took the relaxation's first steps, and DFT finished it. No distortion of lower symmetry was looked for, except any that an order of spins or orbitals brings, so the crystal may be unstable against one.", "The hull is built from a list of measured and predicted phases of these elements, in the same method. Most of those were relaxed by a learned potential and then loosely by DFT, which in a few left the potential's cell as it was.", "The states at the Fermi level are averaged over about 0.1 eV.", "A label such as Sr1 counts that element's sites, in the structure's order.", "The formation energy is relative to fcc Sr (ferromagnetic in r²SCAN+rVV10, unlike the real metal; the moments lower that metal by about 8 meV per Sr atom), grey As and N₂ molecules.", "Our list of phases has no other structure of this formula, so none was compared."], "caution": "Some of these results are doubtful; see the notes after them.", "structure": {"cell": {"a": 13.339, "b": 7.63, "c": 9.672, "beta": 131.18}, "sites": [["Sr", "4i", 0.0055, 0, 0.3272], ["Sr", "4i", 0.4888, 0, 0.3068], ["Sr", "8j", 0.2409, 0.2387, 0.311], ["As", "2a", 0, 0, 0], ["N", "4h", 0, 0.2573, 0.5], ["N", "4i", 0.2694, 0, 0.5364]], "relaxed_in": "r²SCAN+rVV10", "before_relaxation": {"source": "a calculated one from the Alexandria database", "space_group": "C2/m", "cell": {"a": 13.436, "b": 7.724, "c": 9.796, "beta": 131.3}, "sites": [["Sr", "4i", 0.0052, 0, 0.327], ["Sr", "4i", 0.4901, 0, 0.3097], ["Sr", "8j", 0.2397, 0.2399, 0.3106], ["As", "2a", 0, 0, 0], ["N", "4h", 0, 0.2568, 0.5], ["N", "4i", 0.2682, 0, 0.5344]]}}, "values": {"formation_energy_eV_per_atom": -0.834, "energy_above_hull_meV_per_atom": 52, "cohesive_energy_eV_per_atom": 3.74, "band_gap_eV": 0.0, "states_at_fermi_level_per_eV_per_atom": 0.13, "unenhanced_sommerfeld_coefficient_mJ_per_K2_per_mol_of_atoms": 0.31, "density_g_per_cm3": 3.73, "volume_Å3_per_atom": 28.5, "magnetic_order": "ferromagnetic", "kind_of_order_is_decided_in_this_method": false, "net_moment_μB_per_formula_unit": 0.61, "dimensions_of_bonding": 3, "is_polar": false, "nearest_neighbours_Å": {"Sr–N": 2.5, "Sr–As": 3.12}, "neighbours": {"Sr1": "3 N (2 at 2.61 and 1 at 2.67 Å) and 1 As at 3.12 Å [SrN₃As, with angles of 85, 95, 98 and 131°]", "Sr2": "3 N (1 at 2.50 and 2 at 2.56 Å) [SrN₃, with angles of 92 and 97°]", "Sr3": "3 N (1 at 2.54, 1 at 2.64 and 1 at 2.67 Å) and 1 As at 3.16 Å [SrN₃As, with angles of 84 to 136°]", "As": "6 Sr (2 at 3.12 and 4 at 3.16 Å)", "N1": "6 Sr (2 at 2.56, 2 at 2.61 and 2 at 2.64 Å)", "N2": "6 Sr (1 at 2.50, 2 at 2.54 and 3 at 2.67 Å)"}, "shortest_distances_of_other_pairs_Å": {"Sr–Sr": 3.44}, "lowest_mixture_of_other_formulas": [{"formula": "Sr2N", "space_group": "R-3m", "share_of_atoms": 0.462, "formation_energy_eV_per_atom": -0.724, "structure_is_from": "the Materials Project"}, {"formula": "Sr3AsN", "space_group": "Pnma", "share_of_atoms": 0.385, "formation_energy_eV_per_atom": -1.138, "structure_is_by_analogy": true}, {"formula": "SrN", "space_group": "C2/m", "share_of_atoms": 0.154, "formation_energy_eV_per_atom": -0.737, "structure_is_from": "the Materials Project"}], "energy_above_that_mixture_meV_per_atom": 52}, "notes_on_the_results": {"notes": ["Through their 1 As and 3 N, Sr1 and Sr3 each share edges with 5 Sr, and corners with 10 Sr (Sr–N/As–Sr 94 to 180°). Through its 3 N, Sr2 shares edges with 3 Sr, and corners with 9 Sr (Sr–N–Sr 94 to 176°).", "The relaxed crystal is itself among the listed phases, one from Alexandria.", "The magnetic order is undecided, since no order with opposed spins was tried. DFT often gives a metal weak moments that the real one lacks, so this one's may not be real."], "on_the_method": {"known_error": "On compounds with a large volume per atom in our tests, it missed measured formation enthalpies by 0.06 eV per atom and volumes by 1.7% on average. Its competing phases and elements may have used any of our builds. Put on one zero, their energies agreed within 0.13 meV per atom in nine of ten, but about one magnetic run in fifty ended in another state."}}, "run_times": {"relaxation_and_ground_state": ["The learned potential PET-MAD, first guess at the structure, which DFT may not use (13 atoms): 12 s on 4 vCPUs (AMD EPYC).", "r²SCAN+rVV10 single point (13 atoms, 3×3×3 k-mesh, spin-polarised): 12 s on 4 vCPUs (AMD EPYC).", "r²SCAN+rVV10 single point, 5 runs (13 atoms): from 6 s (96 k-points, light settings) to 28 s (240 k-points, spin-polarised) on 16 vCPUs (AMD EPYC), summing to 64 s.", "r²SCAN+rVV10 relaxation (13 atoms, 108 k-points, spin-polarised, 5 steps): 22 s on 16 vCPUs (AMD EPYC).", "r²SCAN+rVV10 single point with band energies (13 atoms, 240 k-points, bands at 185 k-points, spin-polarised): 42 s on 16 vCPUs (AMD EPYC).", "Together these used 36 vCPU-minutes."]}}